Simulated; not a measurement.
{"what": "One He atom of 15 eV hits bare W(100), along the normal, as an ion from a plasma would", "aimed_at": "point 1 of an evenly scattered sequence", "series": "Other records change one of the energy, the projectile, the angle, the aim and the surface.", "method": "Born–Oppenheimer dynamics on r²SCAN forces from plane-wave PAW DFT in VASP, at a cutoff of 400 eV, with the PAW files W_sv_GW and He_GW, one k-point off Γ, Gaussian smearing of 0.2 eV and no dipole correction. Our script moved the atoms by velocity Verlet, with a varying time step. The slab was relaxed in r²SCAN, to forces of 0.04 eV/Å, and starts at rest, with no thermal or zero-point motion. The He arrives as a neutral atom with 15 eV far from the surface, and stands for an ion that has been neutralised on its way in. The atoms at the slab's back are on weak springs, with friction and a mass of at least 16 daltons, so that they take up the shock as a deep solid would. Atoms over 3.6 Å to the side of the first contact have a weaker friction, which takes up what would have spread sideways, unless the projectile has touched them or they're off their sites. Spin-polarised states are tried as atoms come loose, but only for H and for those with two or more unpaired electrons when free, and not always for fast ones, which can be taken out from 1 Å beyond a bond's length. If a trial's state is lower, and the atom or group that gains the moment is loose, that gets the difference back as motion, having been pulled back by too high a state. Otherwise the difference is lost. Whatever comes clear of the slab is taken out of the cell, and its energy is corrected for the rest of its way by calculating it and the slab apart. The run ends 60 fs after the last atom had 1 eV or was on its way out, or at a limit of time or steps. It goes on for up to 510 fs after the hardest collision while a halogen, or a projectile heavier than He, is driven in and most of the energy is potential, since it may then rebound. If a bond has changed, an atom other than H is over 2 Å from its place, or the slab has gained or lost an atom, it's then relaxed with its back held, which is a sudden quench.", "surface": "The slab was cut from the bulk crystal, with 7 atomic layers. The lowest 2 are held at the bulk's places. The cell is narrower than the usual one, in which the electrons converged too slowly. That should matter little, since He of this energy hardly moves W. For this impact it was thickened by 1.6 Å of its crystal. The cell is W₆₄, over 80 Å², and 11.1 Å thick. Here only 8 atoms count as its back, and the rest are free. In r²SCAN its top layer relaxed into the c(2×2) zigzag, with its atoms 0.28 Å to either side of their ideal places.", "known_errors": "This is one trajectory, and no yield or mean. The first collision changes smoothly with the aim and the energy, but what leaves and what damage stays can change wholly with a shift of a few tenths of an Å, as a real surface's vibrations would bring. The surface is undamaged, where one under a plasma is soon disordered. The electrons stay in their ground state, so an ion's neutralisation energy and any heating of the electrons are left out. Along the part of its path that lies no more than 1 Å outside the slab, Lindhard and Scharff's formula puts the projectile's loss to them at 1.0 eV (6% of its energy), which is only a rough guide for so slow an atom. The usual cells' sizes and frictions were tested with the learned potential NEP89 and a ZBL repulsion, on 780 impacts of Ar at 25 to 75 eV on 13 surfaces, against cells of about 800 to 1,500 atoms, which for the amorphous ones were wider but no deeper. The projectile's fate was the same in 97%, and the energy that it kept differed by a mean 0.4% of the impact's. Where either cell lost an atom off its top, both lost as many in about 70%. The counts of broken bonds differed by 28% of their mean. In r²SCAN this method passed our check against measured scattering and trapping of noble gases on Pt and W, which doesn't test damage or sputtering. For Xe of 4 to 14 eV on Pt(111), the 89 of 96 trajectories that left at the measured angles lost a mean 47% of their energy, against 53% measured at 800 K (Rettner, Barker and Bethune, Phys. Rev. Lett. 67, 2183 (1991), read off a later replot). Their mean error was 11% of the loss, and 34% of its larger changes, of which 94% had the right sign. That met the mark that we had set beforehand. Of He atoms of 8, 15 and 25 eV on W(100), in a narrower cell of 64 atoms with the c(2×2) reconstruction, 0 of 32, 4 of 32, 9 of 32 weren't reflected, which a thin slab and a short run overstate, against 1%, 6%, 20% measured (van Gorkum and Kornelsen, Radiat. Eff. 52, 25 (1980)). That met the mark that we had set beforehand.", "depths": "Depths count down from the host's top, which is the highest atom of its own elements in the slab at rest, outside any loose molecule, and are negative above that. Bonds are judged by distance.", "first_atoms_near_the_line_of_flight_in_r²SCAN": [{"atom": "W", "depth_Å": 0.0, "off_the_line_by_Å": 1.19, "bonded_to": "9 W", "its_shortest_bond_Å": 2.49, "Bader_charge_e": -0.11}, {"atom": "W", "depth_Å": 1.5, "off_the_line_by_Å": 1.11, "bonded_to": "13 W", "its_shortest_bond_Å": 2.49, "Bader_charge_e": 0.07}, {"atom": "W", "depth_Å": 3.1, "off_the_line_by_Å": 1.13, "bonded_to": "14 W", "its_shortest_bond_Å": 2.71, "Bader_charge_e": 0.02}, {"atom": "W", "depth_Å": 4.66, "off_the_line_by_Å": 1.1, "bonded_to": "14 W", "its_shortest_bond_Å": 2.72, "Bader_charge_e": 0.03}], "outcome_in_r²SCAN": "The He is reflected, and keeps 13.53 eV (90.2% of its energy). Nothing else leaves within 109 fs. No bond is left broken or new.", "the_trajectory_in_r²SCAN": {"fs": 109, "steps": 99, "the_projectile's_greatest_depth_Å": 0.41, "its_closest_approaches_Å": {"W": 1.22}, "what_came_clear": [{"what": "He", "through": "the top", "clear_after_fs": 46, "kinetic_energy_far_away_eV": 13.53, "degrees_from_the_normal": 43, "turned_by_degrees": 137, "cost_of_the_rest_of_its_way_when_taken_out_eV": -0.01}], "greatest_kinetic_energy_of_one_of_the_slab's_atoms_eV": {"W": {"in_the_trajectory": 0.6, "from_a_head-on_collision_of_two_free_atoms": 1.25}}, "where_the_energy_is_at_the_end_eV": {"the_motion_of_all_that_left": 13.53, "the_motion_of_all_that_stayed": 0.51, "potential_energy": 0.79, "taken_up_by_friction": 0.13, "lost_by_the_total's_error": 0.03}, "some_steps": {"columns": ["fs", "the projectile's depth, Å", "its kinetic energy, eV", "its nearest atom, Å", "the slab's kinetic energy, eV", "the potential energy, eV"], "rows": [[0.5, -3.27, 14.96, "W 3.48", 0.0, 0.04], [2.9, -2.62, 14.86, "W 2.88", 0.0, 0.14], [5.3, -1.97, 14.62, "W 2.30", 0.0, 0.38], [7.8, -1.32, 13.89, "W 1.78", 0.0, 1.11], [10.4, -0.68, 10.46, "W 1.39", 0.01, 4.55], [13.5, -0.11, 9.64, "W 1.49", 0.11, 5.24], [16.6, 0.34, 6.41, "W 1.30", 0.21, 8.4], [20.6, 0.26, 8.78, "W 1.57", 0.64, 5.55], [23.9, -0.07, 4.17, "W 1.22", 0.92, 10.03], [24.5, -0.14, 5.13, "W 1.25", 1.03, 8.92], [33.0, -1.41, 12.71, "W 1.78", 1.26, 1.08], [40.7, -2.82, 13.46, "W 2.86", 1.06, 0.48], [45.8, -3.78, 13.52, "W 3.98", 0.9, 0.57], [91.0, null, null, null, 0.41, 0.95]]}}, "the_hardest_collision": {"about": "The step with the greatest force on the projectile, before anything had left. Its potential energy counts from the slab at rest and the projectile far away, and is a single point in each method on r²SCAN's structures. ", "fs": 23.9, "depth_Å": -0.07, "nearest_atom": "W", "distance_Å": 1.22, "r²SCAN_force_eV_per_Å": 35.9, "the_projectile's_kinetic_energy_eV": 4.17, "potential_energy_eV": {"r²SCAN": 10.06, "r²SCAN+rVV10": 9.98, "PBEsol": 9.6, "RPBE": 10.44}, "the_methods'_spread": "0.84 eV, which is 6% of the impact's energy"}, "starting_structure": {"about": "36 atoms at and beneath the first contact, relaxed in r²SCAN. All places are in Cartesian Å, with x and y from the aim, and z from the host's top. The line of flight crosses x = y = 0 at z = 2.00.", "cell": [[0.0, 8.942, 0.0], [-8.942, -4.471, 0.0], [0.0, 0.0, 25.1]], "atoms": ["W 1.14 -0.33 0.00", "W -1.12 -2.01 0.00", "W -1.12 2.46 0.00", "W -3.33 -0.33 0.00", "W 3.35 -2.01 0.00", "W 3.35 2.47 0.00", "W 1.14 4.14 0.00", "W -3.33 4.14 0.00", "W -1.11 -0.01 -1.50", "W 1.13 2.15 -1.50", "W 1.13 -2.32 -1.50", "W 3.36 -0.01 -1.50", "W -3.34 2.14 -1.50", "W -3.34 -2.33 -1.50", "W -1.11 4.46 -1.50", "W -5.58 -0.01 -1.50", "W 1.13 -0.06 -3.10", "W -1.11 2.20 -3.10", "W -1.11 -2.27 -3.10", "W -3.34 -0.07 -3.10", "W 3.37 2.20 -3.10", "W 3.36 -2.27 -3.10", "W 1.13 4.41 -3.10", "W -3.34 4.41 -3.10", "W -1.10 -0.05 -4.66", "W 1.14 2.19 -4.66", "W 1.14 -2.28 -4.66", "W 3.37 -0.05 -4.66", "W -3.33 2.19 -4.66", "W -3.33 -2.28 -4.66", "W -1.10 4.42 -4.66", "W 3.37 4.43 -4.66", "W 1.14 -0.05 -6.27", "W -1.10 2.19 -6.27", "W -1.10 -2.28 -6.27", "W -3.33 -0.05 -6.27"]}, "run_times": ["r²SCAN relaxation in VASP, 3 runs (64 atoms): 2,251 to 3,655 s each on 32 vCPUs (AMD EPYC).", "single points of a free atom or molecule in VASP, in several spin states (r²SCAN) (1 atoms): 33 s on 16 vCPUs (AMD EPYC).", "a leg of a r²SCAN trajectory in VASP (65 atoms): 7,440 s on 32 vCPUs (Intel Xeon).", "single points in VASP (r²SCAN, r²SCAN+rVV10, PBEsol, RPBE), 2 runs (64 to 65 atoms): 734 to 1,292 s each on 32 vCPUs (AMD EPYC, Intel Xeon).", "single points of a free atom or molecule in VASP, in several spin states (r²SCAN, r²SCAN+rVV10, PBEsol, RPBE) (1 atoms): 79 s on 16 vCPUs (AMD EPYC).", "r²SCAN single point in VASP, with Bader's charges by critic2 (64 atoms): 726 s on 32 vCPUs (Intel Xeon)."]}